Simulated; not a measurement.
{"formula": "TiO2", "space_group": "P4_2/mnm", "property": "point defect", "of": {"defect": "interstitial Mn"}, "method": {"name": "DD-RSH-CAM supercell at one k-point, with the atoms relaxed from where r²SCAN left them after a search in PBEsol, and corrected for its size", "program": "VASP 6.6.1, with our DFT code for the band gap and the permittivities, and pydefect 0.10.1 for the correction", "known_error": "Only four levels of V to Ni in semiconductors were checked, which were 0.5 eV from measured ones on average and up to 1.2; those tests had no relaxation in the hybrid. This method failed a later check on impurities of many sorts, though it would have passed without the cases in Ge. It missed 6 of 24 measured levels, and we allowed at most a fifth. With each missed one put at a band edge, it was off by 19% of the gap on average, and a guess of mid-gap by 28%. That leaves out 82 more, which it hadn't settled or hadn't been run for. Of the 17 in hosts other than Ge it missed 3, and was off by 14%, against that guess's 25%."}, "notes": ["Charges from +7 to +1 were calculated, in a supercell of 78 atoms whose images lie 9.7 Å apart. There, at one mean-value k-point, away from Γ, VASP relaxed 46 defect structures with PBEsol, and then, with r²SCAN, the best at each charge that the defect held. A relaxation stops, often at its first step in the second functional, once it is predicted to gain under 4 meV more in the first or 8 meV in the second, and that gain is counted. One that runs out of steps may have up to 50 meV left. The size correction (after Kumagai and Oba) uses a static permittivity of over 200.", "Only its likeliest places were calculated, so a lower one may have been missed.", "The remaining notes are on the crystal's structure and ground state.", "A real form can lie above another if it is made at high pressure or temperature. DFT can also misrank two forms, as r²SCAN puts rutile above anatase, and hcp Co above bcc.", "The gap in r²SCAN is typically 20 to 30% too narrow, by our tests."], "caution": "Some of these results are doubtful; see the notes after them.", "values": {"stable_charges": null, "transition_levels": null}, "structure": {"cell": {"a": 4.597, "c": 2.954}, "sites": [["Ti", "2a", 0, 0, 0], ["O", "4f", 0.3046, 0.3046, 0]], "relaxed_in": "r²SCAN", "starting_structure": "a measured one from the Crystallography Open Database"}, "ground_state": {"method": "r²SCAN", "program": "our DFT code", "energy_above_hull_meV_per_atom": 14, "magnetic_order": "none"}, "notes_on_the_results": {"notes": ["VASP then relaxed the perfect cell and eight of the defect's structures in DD-RSH-CAM, on the same lattice. The perfect cell's atoms moved by up to 0.01 Å, which gained 0.06 eV, and the defect's structures were given the same moves beforehand. The valence-band top is the perfect cell's highest level, moved by r²SCAN's step from its k-point to the true top. The gap of 4.07 eV is DD-RSH-CAM's by our DFT code on r²SCAN's structure, plus the 0.02 eV by which relaxing widened it at the cell's k-point. DD-RSH-CAM's share of exact exchange falls from 100% at short range to 14% at long range, which is the inverse of the crystal's electronic permittivity, and is half way between at 0.3 Å. Where a band edge is made of d levels whose shell isn't full, DD-RSH-CAM's gap can be far too wide: by 1 to 3 eV in the monoxides from MnO to NiO (Liu et al., 2020, J. Phys.: Condens. Matter 32, 015502). In our tests it is 0.7 eV too wide in TiO₂, whose shell is empty, and in LiCoO₂, whose cobalt has no moment, it is 6.5 eV where HSE06 gives 4.2.", "With r²SCAN, VASP also ran the states that are stable or nearly so in a larger supercell, of 192 atoms whose images lie 13.0 Å apart, but at a charge of +5, a carrier that was held in the first cell didn't stay localised there. So they all keep the first cell's energies, of which that state's is less sure than usual.", "Its levels in DD-RSH-CAM aren't settled, since not every run finished soundly.", "Counting from the valence-band top, the study from r²SCAN's energies, in HSE06's gap of 3.4 eV, has (+6/+4) at 0.18 eV; (+4/+3) at 2.31 eV; (+3/+2) at 2.70 eV; (+2/+1) at 3.15 eV; (+1/0) not settled. That puts (+6/+4) 3.21 eV, (+4/+3) 1.07 eV, (+3/+2) 0.68 eV and (+2/+1) 0.23 eV below HSE06's conduction-band bottom.", "These further numbers aren't settled. By DD-RSH-CAM's own states, at +7, +6, +5, +4, +3, +2 and +1, (+7/+4) lies 1.10 eV above the valence-band top, (+4/+3) lies 1.66 eV above the valence-band top and (+3/+2) lies 0.59 eV below the conduction-band bottom.", "This defect has settled charges or levels only in r²SCAN, so no other functional confirms them.", "The remaining notes are on the crystal's structure and ground state.", "The crystal lies 14 meV per atom above another structure of this formula, a measured one (COD 7206075) in space group I4_1/amd."]}, "run_times": {"this_property": ["Our DFT code, r²SCAN DFPT permittivity and Born charges with their ground state (6 atoms, 216 k-points, further k-points of its own for the field's response): 11 s on 4 vCPUs (AMD EPYC).", "Our DFT code, RPA@r²SCAN dielectric matrix at one q-point with its ground state (6 atoms, 8 k-points, 560 empty bands, 150 eV screening cutoff): 6 s on 4 vCPUs (AMD EPYC).", "Our DFT code, DD-RSH-CAM single point (6 atoms, 200 k-points): 11 s on 16 vCPUs (AMD EPYC).", "Our DFT code, DD-RSH-CAM's screened stand-in single point with band energies (6 atoms, 200 k-points, bands at 3 k-points): 23 s on 16 vCPUs (AMD EPYC).", "Our DFT code, r²SCAN single point (6 atoms, 144 k-points): 5 s on 4 vCPUs (AMD EPYC).", "Our DFT code, HSE06 single point with band energies (6 atoms, 200 k-points, bands at 3 k-points): 17 s on 16 vCPUs (AMD EPYC).", "Our DFT code, r²SCAN single point with band energies (6 atoms, 490 k-points, bands at 4 k-points): 9 s on 4 vCPUs (Intel Xeon).", "Our DFT code, r²SCAN DFPT Γ-point phonons, permittivity and Born charges with their ground state (6 atoms, 216 k-points, further k-points of its own for the field's response): 23 s on 4 vCPUs (AMD EPYC).", "Our DFT code, r²SCAN DFPT Γ-point phonons with their ground state (6 atoms, 882 k-points): 14 s on 16 vCPUs (AMD EPYC).", "pydefect, finite-size charge corrections, 70 runs: 1 to 4 s each on 4 vCPUs, summing to 2.6 min.", "Its runs, timed or not, include those on the perfect crystal, and the semilocal search for the defect's structures."]}}